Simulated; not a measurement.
{"formula": "HfTi2Pd4Sb4", "space_group": "I-42m", "property": "Pockels effect", "method": {"name": "r²SCAN perturbation theory for χ⁽²⁾, the Raman tensors, the Born charges and the vibrations at Γ, in a clamped cell at 0 K and at low optical frequency", "program": "The DFT code for the response and the vibrations for the crystal's structure, with our own scripts for combining those by Veithen, Gonze and Ghosez's formula", "known_error": "In our tests on three crystals whose gaps in r²SCAN are under 1.5 eV, CdSe's r was 0.9 times the measured one, GaAs's 1.4 times, and CuCl's had the wrong sign."}, "notes": ["r is in Voigt's notation, with x, y and z along a, b and c. Symmetry gives the entries that aren't listed, and all change sign in the inverted crystal.", "Each largest value is over all polarisations of the light and directions of the field. The field's sense, which isn't given, is the one that makes r positive, and its parts' signs follow that.", "A field E changes the refractive index n by −n³rE/2.", "The values leave out spin–orbit coupling."], "caution": "The crystal's structure or ground state is in some doubt; see the notes after the results.", "values": {"largest_r_pm_per_V": 0.07, "largest_n3r_pm_per_V": 5.59, "largest_n3r_over_the_permittivity_along_the_field_pm_per_V": 0.24, "of_the_largest_r": {"light_polarised": "at θ = 50° from z and φ = 45° from x", "field": "at θ = 66° from z and φ = −135° from x", "electrons_part_pm_per_V": 0.38, "ions_part_pm_per_V": -0.31, "clamped_permittivity_along_the_field": 23.0, "vibrations_that_give_most": [{"frequency_cm-1": 212, "part_pm_per_V": -0.17, "kinetic_energy": "59% on Pd and 26% on Sb"}, {"frequency_cm-1": 226, "part_pm_per_V": -0.17, "kinetic_energy": "71% on Ti, 16% on Pd and 12% on Sb"}, {"frequency_cm-1": 227, "part_pm_per_V": 0.11, "kinetic_energy": "71% on Ti, 15% on Pd and 13% on Sb"}]}, "r_pm_per_V": {"r41": 0.06, "r63": -0.05}, "electrons_parts_pm_per_V": {"r41": 0.56, "r63": 0.55}, "ions_parts_pm_per_V": {"r41": -0.5, "r63": -0.6}, "refractive_indices_for_light_polarised": {"across c": 4.399, "along c": 4.385}}, "structure": {"cell": {"a": 6.233, "c": 12.271}, "sites": [["Hf", "2a", 0, 0, 0], ["Ti", "4d", 0, 0.5, 0.25], ["Pd", "8i", 0.2405, 0.2405, 0.1317], ["Sb", "4c", 0, 0.5, 0], ["Sb", "4e", 0, 0, 0.2608]], "relaxed_in": "r²SCAN", "starting_structure": "a calculated one from the Open Quantum Materials Database"}, "ground_state": {"method": "r²SCAN", "program": "dft", "energy_above_hull_meV_per_atom": 5, "magnetic_order": "none"}, "notes_on_the_results": {"notes": ["The electrons' response keeps r²SCAN's own gap, which is about 0.8 eV on its k-mesh, though a mesh can miss the band edges. The cell is clamped, as above its acoustic resonances, so the part that a piezoelectric strain adds is left out.", "The product n³r is largest for about the same light and field as r.", "The ratio of n³r to the clamped permittivity along the field is largest for about the same light and field as r.", "The largest r is a small remainder of larger parts that nearly cancel, so in proportion it's less sure than usual, and may depend much on the structure.", "The structure was relaxed with older ones.", "The remaining notes are on the crystal's structure and ground state.", "Without spin–orbit coupling, a narrow gap in r²SCAN of a compound of Sb, Te, Hg or Tl can be too wide as well as too narrow."]}, "run_times": {"this_property": ["r²SCAN DFPT Γ-point phonons, permittivity and Born charges with their ground state (11 atoms, 5×5×5 k-mesh, further k-points of its own for the field's response): 88 s on 16 vCPUs (Intel Xeon).", "r²SCAN DFPT Raman tensors and χ⁽²⁾ with their ground state (11 atoms, 4×4×4 k-mesh, further k-points of its own for the field's response): 5.1 min on 16 vCPUs (Intel Xeon).", "Together these used 1.8 vCPU-hours."]}}